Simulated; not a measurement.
{"formula": "MgAl4VO8", "space_group": "R3m", "property": "effective masses", "method": {"name": "r²SCAN+U without spin–orbit coupling or phonons, as the bare bands' conductivity masses, averaged over each edge's carriers at 300 K", "program": "The DFT code and BoltzTraP2 26.3.1"}, "notes": ["A carrier's mass is the harmonic mean over directions.", "The distance to the next band is the least at one k-point, among the states within 0.1 eV of the edge.", "The moments are held in their order, which a real crystal may have lost at 300 K. Another order, even of nearly the same energy, can halve or double a heavy mass.", "Values are capped at 50 mₑ. A heavier mass is only rough, and the interpolation's noise can make it far too light.", "These masses can depend strongly on the U, and with the same U two codes differed by a quarter in one of our tests. Real carriers in such a crystal may hop as small polarons, which are left out.", "The remaining notes are on the crystal's structure and ground state.", "In our tests on oxides, the gap in r²SCAN with a U missed measured ones by 0.5 eV on average, and was about as often too wide as too narrow.", "r²SCAN+U can choose the wrong magnetic order, or give one to a crystal that really has none."], "caution": "Some of these results are doubtful; see the notes after them.", "values": {"electron_mass_mₑ": 0.41, "electron_masses_by_direction_mₑ": {"in the ab plane": 0.43, "along c": 0.37}, "electron_density_of_states_mass_mₑ": 0.4, "effective_density_of_conduction_states_at_300_K_per_cm3": 6.4e+18, "distance_to_the_next_conduction_band_of_its_spin_eV": 2.06, "hole_mass_mₑ": 32, "hole_masses_by_direction_mₑ": {"in the ab plane": 22, "along c": "over 50"}, "hole_density_of_states_mass_mₑ": 32, "effective_density_of_valence_states_at_300_K_per_cm3": 4.6e+21, "distance_to_the_next_valence_band_of_its_spin_eV": 0.0}, "structure": {"cell": {"a": 5.707, "c": 14.285}, "sites": [["Mg", "3a", 0, 0, 0], ["Al", "3a", 0, 0, 0.2418], ["Al", "9b", 0.171, 0.829, 0.4548], ["V", "3a", 0, 0, 0.623], ["O", "3a", 0, 0, 0.3754], ["O", "3a", 0, 0, 0.8624], ["O", "9b", 0.1544, 0.8456, 0.7189], ["O", "9b", 0.1708, 0.8292, 0.1948]], "relaxed_in": "r²SCAN+U (U = 1 eV on V)", "starting_structure": "a calculated one from the Alexandria database"}, "ground_state": {"method": "r²SCAN+U", "program": "dft", "energy_above_hull_meV_per_atom": 70, "magnetic_order": "antiferromagnetic"}, "notes_on_the_results": {"notes": ["Holes: 22.1 mₑ in the ab plane and 230 along c, with a harmonic mean of 31.6. Their density-of-states mass, with all bands and valleys, is 32.2 mₑ. At the edge's own wavevector, the next band of its spin lies 0.02 eV lower. Among the states within 0.1 eV of the edge, that vertical distance falls to zero.", "The magnetic cell is twice as large as the crystal's primitive cell. That folds the bands, so the next band can be the same one, brought from another wavevector.", "The remaining notes are on the crystal's structure and ground state.", "The lowest calculated mixture of competing phases rests on the fitted energy of V, with which that metal's compounds are usually off by 0.1 eV for each of its atoms, and seldom by over 0.3. Alloys and other metal-rich compounds of V are left out in r²SCAN+U, and one of them might lower the mixture."], "on_the_method": {"known_error": "We have no test on magnets or on bands as narrow as its holes', whose masses depend strongly on the functional and the U, and whose real carriers often hop as small polarons."}}, "run_times": {"this_property": ["r²SCAN+U single point with band energies, 5 runs (28 atoms, 200 k-points, spin-polarised): from 25 s (bands at 48 k-points) to 2.1 min (bands at 320 k-points) on 16 vCPUs (AMD EPYC), summing to 4.9 min.", "BoltzTraP2, band interpolation and Boltzmann transport (28 atoms, 8 bands, 104 irreducible k-points): 5 s on 4 vCPUs (AMD EPYC).", "Together these used 79 vCPU-minutes."]}}